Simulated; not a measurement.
{"reaction": "B(OH) → B + OH", "what": "Loss of OH from hydroxoboron as a radical, in the gas", "ligands": {"OH": "hydroxo"}, "about": "Each species is calculated as one uncharged molecule in vacuum, in its lowest form found, whatever its form in a real solid, liquid or vapour. Molecules are chosen to fill series, and some have never been made.", "series": ["Loss of OH from M(OH) as a radical, in the gas", "Loss of X from BX as a radical, in the gas", "Loss of OH from B(OH)ₙ as a radical, in the gas"], "method": {"program": "Our DFT code, in Gaussian basis sets, with all electrons and scalar relativity (X2C).", "structures": "Shapes, conformers and spins were searched with the learned potential OrbMol-v2. The lowest few of each spin were then relaxed in PBE0-D3(BJ), which also gave the harmonic vibrations. That used x2c-TZVPPall on C and H, and the energies' basis on other atoms.", "energies": "Single points on those structures, each with a search for lower electronic states, in x2c-TZVPPall (quadruple zeta from K on) with added diffuse functions, and with no counterpoise correction. Open shells are unrestricted, and so is a singlet where that lowers it. Each species has the spin that is lowest in ωB97M-V, which is the main method. ωB97M(2) is a double hybrid.", "CCSD(T)": "On restricted Hartree–Fock orbitals, in x2c-TZVPPall, plus MP2's change on going to x2c-QZVPPall with added diffuse functions. Hf to Hg instead have cc-pwCVTZ-PP and cc-pwCVQZ-PP, with core potentials. The valence is correlated, with any shells just under it, and the rest is frozen. It isn't extrapolated to a complete basis.", "ωB97M-V in PySCF": "A repeat in a second code, PySCF, on the same structures, in def2-TZVPPD, which has core potentials beyond Kr and otherwise no relativity.", "thermal_terms": "An ideal gas at 1 bar, of rigid rotors with PBE0-D3(BJ)'s unscaled harmonic vibrations. The entropy of modes under about 100 cm⁻¹ is damped by Grimme's formula. Only one conformer counts, so entropies and free energies of floppy molecules are rough. All the methods share these terms, and the spin–orbit shift.", "charges_and_bond_orders": "Intrinsic charges and spin populations come from our DFT code's own form of intrinsic atomic orbitals, and bond orders are Wiberg–Mayer indices in similar orbitals.", "spin_orbit_coupling": "Only degenerate radicals' first-order lowering is counted, from their PBE0 orbitals, or for a free atom from our DFT code's built-in PBE atom."}, "check_against_measurements": "This reaction counts as unchecked, as the check had too few cases like it. On 36 measured main-group bond enthalpies (nearly all to H, halogens or alkyls, and none of them to Ga or In), ωB97M-V is off by a mean of 10 kJ/mol (3.1%), and passes the marks that were set beforehand.", "check_of_the_search": "Of 139 random reactions that were searched again, with 2.5 times the effort and other random starts, 0 of 263 species and 2 of 32 saddles came out over 4 kJ/mol lower. The largest fall in a barrier was 41 kJ/mol (13%). The reaction enthalpies moved by a mean of 0.1 kJ/mol (0.04%). That leaves out 1 whose repeat hadn't ended.", "products_less_reactants": {"enthalpy_at_298_K_kJ_per_mol": {"ωB97M-V": 666.2, "PBE0-D3(BJ)": 649.1, "r²SCAN-D4": 646.0, "ωB97M(2)": 661.5, "CCSD(T)": 644.1, "ωB97M-V in PySCF": 665.6}, "agreement": "The 6 values agree on its sign. They span 22 kJ/mol, or 3% of ωB97M-V's.", "its_parts_kJ_per_mol": {"ωB97M-V electronic energy": 674.6, "spin–orbit shift": -0.9, "PBE0-D3(BJ) zero-point energy": -12.6, "heating to 298 K": 5.2}, "PBE0-D3(BJ)_entropy_at_298_K_J_per_mol_K": 118, "ωB97M-V_Gibbs_energy_at_1_bar_kJ_per_mol": {"298 K": 631, "500 K": 607, "700 K": 582}, "D3(BJ)_dispersion's_part_of_PBE0's_value_kJ_per_mol": 1.5}, "the_broken_bond_in_PBE0-D3(BJ)": {"ligand": "OH", "distances_Å": {"B–O": 1.296}, "bond_order": 1.5, "relaxed_force_constant_N_per_m": 758, "ligand's_intrinsic_charge_e": -0.14, "ligand's_Bader_charge_e": -0.86, "electronic_energy_to_part_the_unrelaxed_fragments_kJ_per_mol": 656, "their_relaxation_afterwards_kJ_per_mol": {"the rest": 0, "the ligand": 0}}, "ceilings_on_the_rate": {"method": "A rough ceiling, as no path was searched: the equilibrium constant, times the rate at which the two products would rejoin if every collision of hard spheres 5 Å across did so, and at most kT/h. A barrier to rejoining, a change of spin or the need to line up makes the real rate lower, perhaps by powers of ten. It's the forward rate alone, in the high-pressure limit, so a small molecule at a reactor's pressure can be far slower, and a surface far faster. The rates aren't checked against measurements, and an error of 10 kJ/mol changes one 8-fold at 300 °C. The methods share their entropies, whose error can be tenfold too, and isn't in the spread.", "200 °C": {"log10_of_the_rate_per_s": {"ωB97M-V": -57.2, "PBE0-D3(BJ)": -55.3, "r²SCAN-D4": -54.9, "ωB97M(2)": -56.7, "CCSD(T)": -54.7}, "spread_across_methods_in_powers_of_ten": 2.4, "in_ωB97M-V": {"set_by": "the products' parting", "ΔH_kJ_per_mol": 668, "log10_of_the_prefactor_of_exp(−ΔH/RT)_per_s": 16.6}}, "300 °C": {"log10_of_the_rate_per_s": {"ωB97M-V": -44.4, "PBE0-D3(BJ)": -42.8, "r²SCAN-D4": -42.5, "ωB97M(2)": -43.9, "CCSD(T)": -42.3}, "spread_across_methods_in_powers_of_ten": 2.0, "in_ωB97M-V": {"set_by": "the products' parting", "ΔH_kJ_per_mol": 669, "log10_of_the_prefactor_of_exp(−ΔH/RT)_per_s": 16.6}}, "400 °C": {"log10_of_the_rate_per_s": {"ωB97M-V": -35.3, "PBE0-D3(BJ)": -34.0, "r²SCAN-D4": -33.8, "ωB97M(2)": -35.0, "CCSD(T)": -33.6}, "spread_across_methods_in_powers_of_ten": 1.7, "in_ωB97M-V": {"set_by": "the products' parting", "ΔH_kJ_per_mol": 669, "log10_of_the_prefactor_of_exp(−ΔH/RT)_per_s": 16.6}}}, "species": [{"species": "B(OH)", "name": "hydroxoboron", "formula": "HBO", "spin": "singlet", "spins_tried": ["singlet", "triplet"], "starts_relaxed": {"by the learned potential": 14, "by DFT, until clearly higher": 6}, "in_PBE0-D3(BJ)": {"bonds_to_the_centre": [{"ligand": "OH", "count": 1, "distances_Å": {"B–O": 1.296}, "bond_order": 1.5, "relaxed_force_constant_N_per_m": 758, "ligand's_intrinsic_charge_e": -0.14}], "centre's_charge_e": {"intrinsic": 0.14, "Bader": 0.86}, "dipole_moment_D": 3.05, "highest_filled_level_eV": -7.08, "orbital_gap_eV": 6.23, "zero_point_energy_kJ_per_mol": 35.2, "entropy_at_298_K_J_per_mol_K": 219, "strongest_harmonic_infrared_bands_[cm⁻¹,km/mol]": [[581, 167], [1437, 166], [3862, 168]], "atoms_Å": "B 0.000 0.000 0.000; O -0.130 -1.162 -0.558; H 0.556 -1.836 -0.553"}}, {"species": "B", "name": "boron atom", "formula": "B", "spin": "doublet", "⟨S²⟩_in_ωB97M-V": 0.751, "spins_tried": ["doublet", "quartet"], "in_PBE0-D3(BJ)": {"centre's_intrinsic_spin_population": 1.0, "dipole_moment_D": 0.0, "highest_filled_level_eV": -5.36, "orbital_gap_eV": 2.91, "zero_point_energy_kJ_per_mol": 0.0, "entropy_at_298_K_J_per_mol_K": 153, "atoms_Å": "B 0.000 0.000 0.000"}}, {"species": "OH", "name": "hydroxyl radical", "formula": "HO", "smiles": "[OH]", "spin": "doublet", "⟨S²⟩_in_ωB97M-V": 0.753}], "run_times": ["search over shapes, conformers and spins, with the learned potential OrbMol-v2, 2 runs (2 to 3 atoms): 14 s each on 4 vCPUs (AMD EPYC, Intel Xeon).", "PBE0-D3(BJ) relaxations and vibrations, in our DFT code, 3 runs (1 to 3 atoms): 5 to 34 s each on 4 vCPUs (AMD EPYC).", "single points in four functionals, with PBE0's charges and bond orders, in our DFT code, 3 runs (1 to 3 atoms): 4 to 26 s each on 4 vCPUs (AMD EPYC).", "CCSD(T) in a triple-zeta basis, and MP2 in a quadruple-zeta one, in our DFT code, 3 runs (1 to 3 atoms): 3 to 9 s each on 4 vCPUs (AMD EPYC).", "PBE0-D3(BJ) single points of the two unrelaxed fragments, in our DFT code (1 atoms): 6 s on 4 vCPUs (AMD EPYC)."]}